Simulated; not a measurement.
{"material": "NbO on 4H-SiC(0001)", "family": "contacts to silicon carbide", "design": {"semiconductor": "4H-SiC", "face": "(0001)", "contact": "NbO"}, "name": "NbO on 4H-SiC(0001)", "semiconductor": "4H-SiC", "semiconductor_face": "(0001)", "contact": "NbO", "contact_structure": "relaxed from COD 1010410", "contact_space_group": "Pm-3m", "spin": "none, so any magnetic order is left out", "terminating_element": null, "segregated_element": null, "method": "Periodic cells of alternating semiconductor and contact, each with two interfaces and its own orientation of the contact, which takes the strain. The learned potential PET-MAD chose each cell's endings and arrangement. Our DFT code then relaxed all but the semiconductor's middle in r²SCAN (PAW, 480 eV). A barrier joins r²SCAN's Fermi level to the bulk's HSE06 band edges through the electrostatic potential in that middle, with spin–orbit coupling in the valence edge. It is the named face's, and the interface energy is the mean of that face's and the opposite one's. The interface energy is against the bulk semiconductor and the strained contact, whose strain energy is the learned potential's, at the chemical potentials given, which are in the middle of any range that is left free, and against the pure element for any added atoms. That with no reservoir has each cell at the potentials that favour it least, of those that the two crystals allow. A relaxation has settled once its forces are under 0.12 eV/Å and the next step promises under 0.03 eV, or once they are under 0.35 eV/Å and two steps have gained under 0.03 eV.", "check_against_measurements": {"summary": "This method failed its comparison with measurements on such contacts. Against 8 published barriers of cleanly laid or reacted contacts on bare 6H-SiC, it was 0.39 eV off (root mean square), and 0.18 eV too high on average. Seven more, on oxygen-covered 3C-SiC, were 0.71 eV too low. Over all 15, the difference between two contacts was 0.51 eV off, which is worse than the 0.41 eV of predicting none, and had the right sign in only 12 of 23 pairs that differ by 0.2 eV or more. Most compounds, and interface energies, are unchecked. The calculated gaps are 0.11 to 0.14 eV under the measured ones in Hara's thesis (Kyoto University). So these values are this method's, and aren't known to be a real contact's.", "properties": {}}, "notes": ["on this polar face the barrier is rough, as the potential's slope in the semiconductor's middle is followed in a straight line to the face", "every interface is clean and at 0 K; the search lets the outer 3 to 4 Å of each crystal mix, which for a reactive metal can take up most or all of the contact, as that may be only 11 Å thick", "the search is short and can miss the lowest arrangement, and the barriers have no image lowering or band bending", "the k-mesh is shifted to leave out the zone's centre, so states at a band's very edge aren't sampled; a negative barrier means that the Fermi level lies in the band, and its size is rough", "VASP supplied the band edges' small steps from the k-mesh to the true extrema, and the spin–orbit shift", "the search could add or remove outer atoms, so the element that meets the contact needn't be the one that usually ends this face"], "caution": "Some of these results are doubtful; see the notes after them.", "electron_barrier_eV": 1.02, "hole_barrier_eV": 2.12, "hse06_band_gap_eV": 3.14, "interface_energy_J_per_m2": -0.28, "interface_energy_with_no_reservoir_J_per_m2": 2.06, "values_are": "means over the cells", "cells_without_a_result": 0, "barrier_standard_error_eV": 0.27, "barrier_standard_error_is": "from the 0.27 eV by which such a contact's cells usually scatter", "chemical_potentials_against_the_elements_eV": {"Si": -0.36, "C": -0.36, "Nb": -2.22, "O": -2.22}, "cells": [{"contact_face": "(111)", "contact_strains_percent": [3.1, 3.1], "area_angstrom2": 32.8, "formula": "C33Nb15O19Si35", "electron_barrier_eV": 1.02, "hole_barrier_eV": 2.12, "interface_energy_J_per_m2": -0.28, "rough_electron_barrier_at_the_opposite_face_eV": 2.26, "k_mesh": [6, 6, 1], "largest_force_eV_per_angstrom": 0.204, "relaxation_settled": true, "thickest_mixed_layer_angstrom": 0.1, "contact_atoms": 34, "contact_atoms_over_3.6_angstrom_from_the_semiconductors": 18, "structure_from_the_learned_potential": {"lattice_angstrom": [[6.152, 0.0, 0.0], [-3.076, 5.327, 0.0], [-1.698, 0.988, 35.214]], "species": ["O", "O", "O", "Nb", "Nb", "Nb", "O", "O", "O", "O", "Si", "Si", "Si", "C", "C", "C", "C", "Si", "Si", "Si", "Si", "C", "C", "C", "C", "Si", "Si", "Si", "Si", "C", "C", "C", "C", "Si", "Si", "Si", "Si", "C", "C", "C", "C", "Si", "Si", "Si", "Si", "C", "C", "C", "C", "Si", "Si", "Si", "Si", "C", "C", "C", "C", "Si", "Si", "Si", "Si", "C", "C", "C", "C", "Si", "Si", "Si", "Si", "C", "C", "C", "C", "Si", "Si", "Si", "Si", "O", "O", "O", "C", "Nb", "Nb", "Nb", "O", "O", "O", "Nb", "Nb", "Nb", "O", "O", "O", "Nb", "Nb", "Nb", "O", "O", "O", "Nb", "Nb", "Nb"], "cartesian_positions_angstrom": [[-2.895, 5.222, -13.564], [-1.366, 2.586, -13.527], [0.154, 5.216, -13.525], [1.699, 0.929, -12.468], [3.116, 3.393, -12.469], [0.335, 3.357, -12.37], [3.026, 1.807, -11.17], [0.333, 1.59, -11.094], [1.863, 4.247, -11.093], [-0.289, 3.713, -10.141], [-0.408, 2.105, -9.686], [1.041, 4.625, -9.688], [3.605, 1.468, -9.664], [0.018, 1.792, -7.9], [1.53, 4.412, -7.901], [3.081, 1.771, -7.891], [-1.536, 4.436, -7.74], [1.543, 0.845, -7.3], [3.114, 3.566, -7.3], [-0.047, 3.576, -7.204], [4.639, 0.872, -7.214], [0.011, 3.545, -5.32], [1.538, 0.907, -5.359], [3.059, 3.542, -5.359], [4.619, 0.884, -5.343], [1.543, 4.425, -4.719], [3.065, 1.782, -4.731], [-1.548, 4.444, -4.753], [0.015, 1.777, -4.719], [1.538, 4.44, -2.836], [3.076, 1.776, -2.836], [-1.538, 4.44, -2.836], [0.0, 1.776, -2.836], [0.0, 0.0, -2.205], [-1.538, 2.664, -2.205], [3.076, 0.0, -2.205], [1.538, 2.664, -2.205], [0.0, 0.0, -0.312], [-1.538, 2.664, -0.312], [3.076, 0.0, -0.312], [1.538, 2.664, -0.312], [1.538, 4.44, 0.312], [3.076, 1.776, 0.312], [-1.538, 4.44, 0.312], [0.0, 1.776, 0.312], [1.538, 4.44, 2.199], [3.076, 1.776, 2.199], [-1.538, 4.44, 2.199], [0.0, 1.776, 2.199], [0.0, 3.552, 2.83], [1.538, 0.888, 2.83], [3.076, 3.552, 2.83], [4.614, 0.888, 2.83], [0.0, 3.553, 4.735], [1.539, 0.889, 4.73], [3.077, 3.553, 4.73], [4.614, 0.889, 4.73], [1.541, 4.442, 5.347], [3.076, 1.777, 5.344], [-1.54, 4.442, 5.347], [0.001, 1.774, 5.347], [3.077, 1.778, 7.24], [0.001, 1.773, 7.247], [1.542, 4.444, 7.247], [-1.541, 4.444, 7.248], [1.539, 2.666, 7.859], [-1.537, 2.666, 7.859], [0.001, 5.329, 7.859], [3.076, 5.329, 7.881], [1.536, 2.668, 9.755], [-1.533, 2.669, 9.756], [0.001, 5.326, 9.756], [-3.075, 5.33, 9.826], [3.077, 1.779, 10.382], [-1.521, 4.434, 10.379], [0.002, 1.797, 10.378], [1.524, 4.433, 10.38], [-1.414, 4.376, 12.054], [0.003, 1.922, 12.052], [1.419, 4.374, 12.054], [3.076, 1.781, 12.197], [0.002, 5.286, 13.33], [-1.494, 2.691, 13.329], [1.498, 2.692, 13.331], [4.625, 0.884, 14.497], [1.526, 0.882, 14.495], [3.077, 3.573, 14.494], [-1.489, 4.415, 15.652], [1.494, 4.418, 15.653], [0.002, 1.833, 15.652], [1.549, 2.66, 16.886], [-1.55, 2.658, 16.885], [3.076, 0.024, 16.884], [4.716, 0.833, 18.008], [1.441, 0.836, 18.005], [3.08, 3.668, 18.01], [-1.54, 4.446, 19.266], [1.524, 4.435, 19.245], [0.003, 1.801, 19.246], [1.464, 2.716, 20.508], [-1.443, 2.726, 20.532], [0.0, 5.229, 20.533]]}, "structure_relaxed_in_r2scan": {"lattice_angstrom": [[6.152, 0.0, 0.0], [-3.076, 5.327, 0.0], [-1.685, 0.973, 35.121]], "species": ["O", "O", "O", "Nb", "Nb", "Nb", "O", "O", "O", "O", "Si", "Si", "Si", "C", "C", "C", "C", "Si", "Si", "Si", "Si", "C", "C", "C", "C", "Si", "Si", "Si", "Si", "C", "C", "C", "C", "Si", "Si", "Si", "Si", "C", "C", "C", "C", "Si", "Si", "Si", "Si", "C", "C", "C", "C", "Si", "Si", "Si", "Si", "C", "C", "C", "C", "Si", "Si", "Si", "Si", "C", "C", "C", "C", "Si", "Si", "Si", "Si", "C", "C", "C", "C", "Si", "Si", "Si", "Si", "O", "O", "O", "C", "Nb", "Nb", "Nb", "O", "O", "O", "Nb", "Nb", "Nb", "O", "O", "O", "Nb", "Nb", "Nb", "O", "O", "O", "Nb", "Nb", "Nb"], "cartesian_positions_angstrom": [[-2.967, 5.265, -13.545], [-1.39, 2.56, -13.482], [0.165, 5.252, -13.482], [1.662, 0.82, -12.41], [3.197, 3.479, -12.409], [0.206, 3.432, -12.302], [2.934, 1.858, -11.15], [0.289, 1.612, -11.112], [1.824, 4.272, -11.112], [-0.27, 3.707, -10.107], [-0.435, 2.108, -9.667], [1.033, 4.651, -9.666], [3.565, 1.493, -9.658], [0.017, 1.795, -7.902], [1.53, 4.416, -7.901], [3.068, 1.78, -7.89], [-1.54, 4.441, -7.772], [1.536, 0.852, -7.292], [3.106, 3.571, -7.291], [-0.044, 3.577, -7.201], [4.63, 0.878, -7.219], [0.008, 3.547, -5.322], [1.532, 0.91, -5.361], [3.054, 3.547, -5.361], [4.614, 0.888, -5.346], [1.539, 4.43, -4.72], [3.059, 1.786, -4.73], [-1.55, 4.448, -4.751], [0.009, 1.78, -4.72], [1.538, 4.44, -2.836], [3.076, 1.776, -2.836], [-1.538, 4.44, -2.836], [0.0, 1.776, -2.836], [0.0, 0.0, -2.205], [-1.538, 2.664, -2.205], [3.076, 0.0, -2.205], [1.538, 2.664, -2.205], [0.0, 0.0, -0.312], [-1.538, 2.664, -0.312], [3.076, 0.0, -0.312], [1.538, 2.664, -0.312], [1.538, 4.44, 0.312], [3.076, 1.776, 0.312], [-1.538, 4.44, 0.312], [0.0, 1.776, 0.312], [1.538, 4.44, 2.199], [3.076, 1.776, 2.199], [-1.538, 4.44, 2.199], [0.0, 1.776, 2.199], [0.0, 3.552, 2.83], [1.538, 0.888, 2.83], [3.076, 3.552, 2.83], [4.614, 0.888, 2.83], [0.0, 3.551, 4.737], [1.539, 0.89, 4.728], [3.075, 3.55, 4.729], [4.612, 0.889, 4.728], [1.542, 4.442, 5.347], [3.076, 1.776, 5.35], [-1.542, 4.442, 5.347], [-0.0, 1.771, 5.348], [3.075, 1.777, 7.243], [-0.0, 1.773, 7.243], [1.541, 4.441, 7.243], [-1.541, 4.441, 7.242], [1.536, 2.664, 7.863], [-1.537, 2.664, 7.862], [-0.0, 5.326, 7.861], [3.076, 5.328, 7.877], [1.534, 2.666, 9.754], [-1.534, 2.666, 9.753], [0.0, 5.323, 9.752], [-3.076, 5.327, 9.819], [3.076, 1.776, 10.387], [-1.523, 4.431, 10.374], [0.0, 1.792, 10.376], [1.523, 4.431, 10.375], [-1.412, 4.367, 12.052], [-0.0, 1.921, 12.054], [1.412, 4.367, 12.054], [3.075, 1.776, 12.197], [-0.001, 5.279, 13.325], [-1.496, 2.689, 13.325], [1.495, 2.689, 13.328], [4.643, 0.871, 14.486], [1.506, 0.873, 14.486], [3.073, 3.587, 14.486], [-1.482, 4.407, 15.634], [1.475, 4.408, 15.638], [-0.004, 1.847, 15.638], [1.538, 2.664, 16.878], [-1.548, 2.664, 16.872], [3.07, 0.009, 16.872], [4.646, 0.869, 18.036], [1.483, 0.865, 18.028], [3.069, 3.611, 18.029], [-1.551, 4.448, 19.239], [1.527, 4.443, 19.231], [-0.008, 1.784, 19.231], [1.47, 2.703, 20.465], [-1.484, 2.714, 20.476], [-0.016, 5.256, 20.476]]}}], "notes_on_the_results": {"notes": ["a negative interface energy may mean that the two crystals gain by reacting, or may come from where a free chemical potential was put in its range. The barrier is that of the arrangements found, and another search could give a different one", "the search could add or remove atoms at the chemical potentials given, as if from a reservoir, and the interface energy includes what that gained; had the two crystals been their only source, with pure elements left over, the same cells would give 2.06 J/m², or less if those elements reacted in turn"]}, "run_times": ["structure search with the learned potential PET-MAD (102 atoms): 404 s on 16 vCPUs (Intel Xeon).", "r²SCAN relaxation in our DFT code (102 atoms): 297 s on 16 vCPUs (AMD EPYC).", "r²SCAN single point in our DFT code (102 atoms): 198 s on 16 vCPUs (AMD EPYC)."]}